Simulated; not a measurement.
{"formula": "C10H8F3LiN4O", "space_group": "P-1", "property": "electric field gradients and quadrupole couplings", "method": {"name": "r²SCAN+rVV10", "program": "dft", "known_error": "In our tests on 74 crystals, 83 quadrupole couplings of various elements lay typically 10% from the measured ones, and within 25% four times in five, though small ones can be far off."}, "notes": ["The gradients are for atoms at rest. Vzz is the tensor's principal value of largest size. A coupling is the size of eQVzz/h, for the isotope's tabulated quadrupole moment Q (Stone, IAEA, INDC(NDS)-0833, 2021). A site's number counts its element's sites in the structure's order.", "Our tests had no ²H, and no ¹⁴N in a molecule. Where water or a CH₃, NH₃ or NH₄ group turns, a measured coupling is an average, and can be far smaller.", "The remaining notes are on the crystal's structure and ground state.", "The gap in r²SCAN+rVV10 is typically 20 to 30% too narrow, by our tests."], "caution": "Some of these results are doubtful; see the notes after them.", "values": {"sites": {"Li": {"Vzz_1e21_V_per_m2": 0.105, "asymmetry": 0.75, "isotope": "7Li", "quadrupole_coupling_size_MHz": 0.102, "highest_NQR_line_MHz": 0.055}, "C1": {"Vzz_1e21_V_per_m2": 0.9, "asymmetry": 0.94}, "C2": {"Vzz_1e21_V_per_m2": -3.59, "asymmetry": 0.03}, "C3": {"Vzz_1e21_V_per_m2": 4.32, "asymmetry": 0.15}, "C4": {"Vzz_1e21_V_per_m2": 1.05, "asymmetry": 0.8}, "C5": {"Vzz_1e21_V_per_m2": 0.94, "asymmetry": 0.09}, "C6": {"Vzz_1e21_V_per_m2": 4.25, "asymmetry": 0.12}, "C7": {"Vzz_1e21_V_per_m2": -3.71, "asymmetry": 0.03}, "C8": {"Vzz_1e21_V_per_m2": 0.81, "asymmetry": 0.2}, "C9": {"Vzz_1e21_V_per_m2": -3.99, "asymmetry": 0.04}, "C10": {"Vzz_1e21_V_per_m2": -0.45, "asymmetry": 0.18}, "O": {"Vzz_1e21_V_per_m2": -18.7, "asymmetry": 0.82, "isotope": "17O", "quadrupole_coupling_size_MHz": 11.6, "highest_NQR_line_MHz": 3.16}, "N1": {"Vzz_1e21_V_per_m2": -7.05, "asymmetry": 0.34, "Vzz_axis": "towards a neighbouring C", "isotope": "14N", "quadrupole_coupling_size_MHz": 3.48, "highest_NQR_line_MHz": 2.91}, "N2": {"Vzz_1e21_V_per_m2": -7.15, "asymmetry": 0.34, "Vzz_axis": "towards a neighbouring C", "isotope": "14N", "quadrupole_coupling_size_MHz": 3.54, "highest_NQR_line_MHz": 2.95}, "N3": {"Vzz_1e21_V_per_m2": -7.19, "asymmetry": 0.26, "Vzz_axis": "at 48° to its shortest bond (to C)", "isotope": "14N", "quadrupole_coupling_size_MHz": 3.55, "highest_NQR_line_MHz": 2.9}, "N4": {"Vzz_1e21_V_per_m2": -8.34, "asymmetry": 0.05, "Vzz_axis": "at 48° to its shortest bond (to C)", "isotope": "14N", "quadrupole_coupling_size_MHz": 4.12, "highest_NQR_line_MHz": 3.14}, "H1": {"Vzz_1e21_V_per_m2": 2.79, "asymmetry": 0.02, "isotope": "2H", "quadrupole_coupling_size_MHz": 0.193, "highest_NQR_line_MHz": 0.145}, "H2": {"Vzz_1e21_V_per_m2": 2.77, "asymmetry": 0.07, "isotope": "2H", "quadrupole_coupling_size_MHz": 0.191, "highest_NQR_line_MHz": 0.147}, "H3": {"Vzz_1e21_V_per_m2": 2.74, "asymmetry": 0.02, "isotope": "2H", "quadrupole_coupling_size_MHz": 0.189, "highest_NQR_line_MHz": 0.143}, "H4": {"Vzz_1e21_V_per_m2": 2.8, "asymmetry": 0.01, "isotope": "2H", "quadrupole_coupling_size_MHz": 0.194, "highest_NQR_line_MHz": 0.146}, "H5": {"Vzz_1e21_V_per_m2": 2.81, "asymmetry": 0.02, "isotope": "2H", "quadrupole_coupling_size_MHz": 0.194, "highest_NQR_line_MHz": 0.147}, "H6": {"Vzz_1e21_V_per_m2": 2.65, "asymmetry": 0.08, "isotope": "2H", "quadrupole_coupling_size_MHz": 0.183, "highest_NQR_line_MHz": 0.141}, "H7": {"Vzz_1e21_V_per_m2": 2.77, "asymmetry": 0.07, "isotope": "2H", "quadrupole_coupling_size_MHz": 0.191, "highest_NQR_line_MHz": 0.147}, "H8": {"Vzz_1e21_V_per_m2": 2.66, "asymmetry": 0.07, "isotope": "2H", "quadrupole_coupling_size_MHz": 0.184, "highest_NQR_line_MHz": 0.141}, "F1": {"Vzz_1e21_V_per_m2": 27.4, "asymmetry": 0.05}, "F2": {"Vzz_1e21_V_per_m2": 27.2, "asymmetry": 0.04}, "F3": {"Vzz_1e21_V_per_m2": 27.2, "asymmetry": 0.04}}}, "structure": {"cell": {"a": 7.833, "b": 8.557, "c": 8.535, "alpha": 73.66, "beta": 86.89, "gamma": 88.79}, "sites": [["Li", "2i", 0.2482, 0.2399, 0.3362], ["C", "2i", 0.0678, 0.2692, 0.8758], ["C", "2i", 0.1114, 0.8282, 0.4721], ["C", "2i", 0.1565, 0.1736, 0.0284], ["C", "2i", 0.1489, 0.4403, 0.8331], ["C", "2i", 0.2747, 0.861, 0.3947], ["C", "2i", 0.2663, 0.4304, 0.9735], ["C", "2i", 0.3585, 0.587, 0.3575], ["C", "2i", 0.3878, 0.7514, 0.3459], ["C", "2i", 0.3772, 0.8835, 0.7919], ["C", "2i", 0.5011, 0.9818, 0.2853], ["O", "2i", 0.206, 0.2945, 0.1049], ["N", "2i", 0.0227, 0.2018, 0.4644], ["N", "2i", 0.3295, 0.4531, 0.3652], ["N", "2i", 0.3499, 0.0095, 0.355], ["N", "2i", 0.4674, 0.1692, 0.7235], ["H", "2i", 0.0699, 0.7245, 0.0981], ["H", "2i", 0.075, 0.0862, 0.1168], ["H", "2i", 0.0514, 0.5346, 0.8262], ["H", "2i", 0.0898, 0.2126, 0.7771], ["H", "2i", 0.222, 0.4683, 0.7163], ["H", "2i", 0.2715, 0.1125, -0.004], ["H", "2i", 0.2612, 0.5369, 0.0197], ["H", "2i", 0.3992, 0.4074, 0.9389], ["F", "2i", 0.2143, 0.9265, 0.7599], ["F", "2i", 0.3841, 0.8364, 0.9568], ["F", "2i", 0.4133, 0.7507, 0.7412]], "relaxed_in": "r²SCAN+rVV10", "starting_structure": "a measured one from the Crystallography Open Database"}, "ground_state": {"method": "r²SCAN+rVV10", "program": "dft", "energy_above_hull_meV_per_atom": 360, "magnetic_order": "none"}, "notes_on_the_results": {"notes": ["By Löwdin's projections, N2's p orbital along the axis of Vzz holds 1.49 electrons, and the two across it 1.14 each on average; N3's p orbital along the axis of Vzz holds 1.57 electrons, and the two across it 1.19 each on average; N4's p orbital along the axis of Vzz holds 1.57 electrons, and the two across it 1.15 each on average. These counts move charge from anions to cations, so they compare only between sites with like neighbours, and to about 0.03 electron. In our tests such counts followed large changes of a gradient, but not always those of about 10%.", "Where the asymmetry is near 1, Vzz's sign and axis say little."]}, "run_times": {"this_property": ["r²SCAN+rVV10 single point with electric field gradients (54 atoms, 80 k-points): 23 s on 16 vCPUs (AMD EPYC).", "r²SCAN+rVV10 single point (54 atoms, 80 k-points): 36 s on 16 vCPUs (AMD EPYC).", "Together these used 16 vCPU-minutes."]}}